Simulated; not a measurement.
{"formula": "NiRuIn2", "space_group": "P4/mmm", "property": "relaxed structure and formation energy", "method": {"name": "r²SCAN", "program": "dft", "known_error": "On alloys and other crystals with few anions or none in our tests, it missed measured formation enthalpies by 0.05 eV per atom and volumes by 1.5% on average. Its competing phases and elements may have used any of our builds. Put on one zero, their energies agreed within 0.13 meV per atom in nine of ten, but about one magnetic run in fifty ended in another state."}, "notes": ["A learned potential took the relaxation's first steps, and DFT finished it. No distortion of lower symmetry was looked for, except any that an order of spins or orbitals brings, so the crystal may be unstable against one.", "The hull is built from a list of measured and predicted phases of these elements, in the same method. Most of those were relaxed by a learned potential and then loosely by DFT, which in a few left the potential's cell as it was.", "In our tests the cohesive energies of 22 transition metals missed by 0.4 eV per atom on average, and a compound carries its elements' errors in proportion.", "The states at the Fermi level are averaged over about 0.1 eV.", "The formation energy is relative to ferromagnetic fcc Ni, hcp Ru and tetragonal In."], "values": {"formation_energy_eV_per_atom": -0.088, "energy_above_hull_meV_per_atom": 104, "cohesive_energy_eV_per_atom": 4.02, "band_gap_eV": 0.0, "states_at_fermi_level_per_eV_per_atom": 0.44, "unenhanced_sommerfeld_coefficient_mJ_per_K2_per_mol_of_atoms": 1.03, "density_g_per_cm3": 10.2, "volume_Å3_per_atom": 15.85, "magnetic_order": "none", "dimensions_of_bonding": 3, "is_polar": false, "nearest_neighbours_Å": {"Ni–In": 2.74, "Ru–In": 2.74}, "neighbours": {"Ni": "8 In at 2.74 Å and 4 Ru at 3.13 Å", "Ru": "8 In at 2.74 Å and 4 Ni at 3.13 Å", "In": "4 Ni at 2.74 Å, 4 Ru at 2.74 Å and 4 In at 3.13 Å"}, "shortest_distances_of_other_pairs_Å": {"Ni–Ni": 3.23, "Ru–Ru": 3.23}, "lowest_mixture_of_other_formulas": [{"formula": "NiIn", "space_group": "P6/mmm", "share_of_atoms": 0.5, "formation_energy_eV_per_atom": -0.222, "structure_is_from": "the Materials Project"}, {"formula": "RuIn3", "space_group": "P4_2/mnm", "share_of_atoms": 0.333, "formation_energy_eV_per_atom": -0.243, "structure_is_from": "the Materials Project"}, {"formula": "Ru", "share_of_atoms": 0.167}], "energy_above_that_mixture_meV_per_atom": 104}, "structure": {"cell": {"a": 4.43, "c": 3.231}, "sites": [["Ni", "1a", 0, 0, 0], ["Ru", "1c", 0.5, 0.5, 0], ["In", "2e", 0, 0.5, 0.5]], "relaxed_in": "r²SCAN", "before_relaxation": {"source": "a calculated one from the Alexandria database", "space_group": "P4/mmm", "cell": {"a": 4.482, "c": 3.266}, "sites": [["Ni", "1a", 0, 0, 0], ["Ru", "1c", 0.5, 0.5, 0], ["In", "2e", 0, 0.5, 0.5]]}}, "notes_on_the_results": {"notes": ["Another structure of this formula, one built by analogy with a form of NiRuAl₂, in space group Fm-3m, lies 44 meV per atom above the crystal.", "No lower state came from starting with parallel or opposed spins."]}, "run_times": {"relaxation_and_ground_state": ["The learned potential PET-OMat, first guess at the structure, which DFT may not use (4 atoms): 10 s on 4 vCPUs (AMD EPYC).", "r²SCAN single point, 10 runs: from 4 s (4 atoms, 504 k-points, light settings) to 17 s (8 atoms, 252 k-points, spin-polarised, light settings) on 4 vCPUs, summing to 86 s.", "r²SCAN relaxation (4 atoms, 588 k-points, 5 steps): 7 s on 4 vCPUs (AMD EPYC).", "r²SCAN relaxation (4 atoms, 3,328 k-points, 4 steps): 13 s on 16 vCPUs (Intel Xeon).", "r²SCAN single point with band energies (4 atoms, 686 k-points, bands at 312 k-points): 10 s on 4 vCPUs (AMD EPYC).", "Together these used 11 vCPU-minutes."]}}